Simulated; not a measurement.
{"formula": "CdGaBr5", "space_group": "C2/c", "property": "band gap", "method": {"name": "HSE06, without phonons or spin–orbit coupling, but for the values that name the coupling", "program": "dft", "known_error": "In our tests on 31 oxides and halides of Zn, Cd, Ga, In, Ge, Sn or Sb, HSE06's gap was nearly always narrower than the measured one, by 0.55 eV on average."}, "structure": {"cell": {"a": 10.271, "b": 9.99, "c": 9.99, "beta": 117.84}, "sites": [["Cd", "4a", 0, 0, 0], ["Ga", "4e", 0, 0.4038, 0.25], ["Br", "4e", 0, 0.9078, 0.25], ["Br", "8f", 0.0238, 0.2825, 0.4595], ["Br", "8f", 0.1975, 0.4436, 0.8387]], "relaxed_in": "r²SCAN+rVV10", "starting_structure": "a calculated one from the Alexandria database"}, "values": {"band_gap_eV": 2.96, "gap_type": "direct", "valence_top_at": "Γ", "conduction_bottom_at": "Γ", "least_direct_gap_eV": 2.96, "band_gap_with_spin_orbit_eV": 2.93}, "ground_state": {"method": "r²SCAN+rVV10", "program": "dft", "energy_above_hull_meV_per_atom": 73, "band_gap_eV": 2.3, "magnetic_order": "none"}, "notes_on_the_results": {"notes": ["The gap with spin–orbit coupling is HSE06's, less the 0.03 eV that the coupling takes from the gap in r²SCAN on this structure."]}, "run_times": {"this_property": ["HSE06 single point with band energies (14 atoms, 30 k-points, bands at 5 k-points): 41 s on 16 vCPUs (Intel Xeon).", "r²SCAN single point (14 atoms, 30 k-points): 15 s on 4 vCPUs (Intel Xeon).", "r²SCAN single point (14 atoms, 96 k-points): 9 s on 16 vCPUs (Intel Xeon).", "r²SCAN single point with band energies (14 atoms, 30 k-points, bands at 72 k-points): 12 s on 16 vCPUs (Intel Xeon).", "r²SCAN single point with band energies (14 atoms, 30 k-points, bands at 5 k-points): 17 s on 4 vCPUs (Intel Xeon).", "r²SCAN+SOC single point with band energies (14 atoms, 30 k-points, with a search for the band edges over many further k-points): 15 s on 16 vCPUs (AMD EPYC).", "Together these used 23 vCPU-minutes.", "Of these, the runs added for a study of the band edges with spin–orbit coupling (methods run: r²SCAN, r²SCAN+SOC) used 12 vCPU-minutes.", "A calculation may also rest on runs that weren't added for it."]}}